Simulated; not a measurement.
{"material": "CoAl(110) on HfN(110) (rock salt structure)", "family": "metal films on conducting carbides and nitrides", "design": {"metal": "CoAl(110)", "substrate": "HfN(110)"}, "interface": "CoAl(110) on HfN(110) (rock salt structure)", "metal_structure": "caesium chloride", "model": "A clean film on a clean face, at 0 K. It is strained to a common cell with at least six of its atoms to a layer, and never to a smaller one or a multiple of that, even where the two lattices match, so it usually meets the face at many different sites. The work of adhesion is the work to part them, or twice the metal's surface energy if that is less. The contact angle follows from it by the Young–Dupré equation.", "method": "r²SCAN+rVV10 with PAW at 450 eV, in the DFT code. The learned potential PET-MAD searched for the face's reconstruction and the film's placing, and DFT relaxed the lowest that it found, with the ceramic's lower half held and the film's outer layers rigid. There is no dipole correction. Each material's crystal and surface energy, and an insulator's band edges, were calculated once beforehand, and aren't among this design's timed runs.", "check_against_measurements": {"summary": "The work of adhesion was compared with published wetting, mostly read at second hand (Samsonov 1980, Xiao 1996, Nicholas 1998, Frage 2002, and others). Nearly all is of liquid drops, whose works were divided by 0.78, the median ratio of the liquids' measured tensions to the calculated surface energies. Only six pairs on these crystals were scored, too few for a verdict. Changes between Ag, Cu, Co and Ni on TiN were 0.89 J/m² off, against 1.68 for predicting none. The one change of substrate was 2.7 J/m² off, against a single doubtful angle for Co on ZrN, so the least change is supported only for a change of metal. On TiN and TiC, Ag, Cu, Co and Sn came out 0.5 to 1.2 J/m² too high. Pairs that reacted in the laboratory or were disputed were left out, though some are allowed here, such as Co on TiC. The angle was not scored, and the height is unchecked. Those six are all on the rock salt structure. Two that were found later, Cu on Mo₂C and Ag on Ti₂SnC, were missed by 0.1 and 0.2 J/m². The second was calculated to wet fully, so its value is just twice silver's surface energy. The other structures are unchecked, as are films of Sb, Bi and compounds.", "properties": {"work of adhesion": {"bar": "missed, with an error in a change of 1.30 J/m² where at most 0.45 was allowed, on 4 independent changes where 8 were needed", "least_change_taken_as_resolved": "1.5 J/m²"}}}, "warnings": ["The film is perfectly ordered, and none of its elements is let gather at a face. Its contact angle is only formal."], "work_of_adhesion_J_per_m2": 3.43, "work_to_part_J_per_m2": 3.43, "work_to_part_before_sides_relax_J_per_m2": 4.04, "work_to_part_by_PET_MAD_J_per_m2": 2.93, "given_back_as_sides_relax_J_per_m2": {"film": 0.55, "ceramic": 0.07}, "contact_angle_degrees": 74, "metal_surface_energy_J_per_m2": 2.67, "ceramic_surface_energy_mean_of_both_faces_J_per_m2": 3.13, "first_layer_above_highest_ceramic_atom_angstrom": 2.2, "first_layer_to_nearest_ceramic_atom": {"Al–N": {"least_angstrom": 2.03, "mean_angstrom": 3.01, "film_atoms": 4, "film_atoms_near_the_least": 1, "near_means_within_angstrom": 0.35}, "Al–Hf": {"least_angstrom": 2.61, "mean_angstrom": 2.96, "film_atoms": 4, "film_atoms_near_the_least": 2, "near_means_within_angstrom": 0.35}, "Co–N": {"least_angstrom": 2.29, "mean_angstrom": 2.88, "film_atoms": 4, "film_atoms_near_the_least": 2, "near_means_within_angstrom": 0.35}, "Co–Hf": {"least_angstrom": 2.47, "mean_angstrom": 2.77, "film_atoms": 4, "film_atoms_near_the_least": 2, "near_means_within_angstrom": 0.35}}, "in_the_top_angstrom_of_a_cell_of_the_bare_face": "1 Hf and 1 N", "area_angstrom2": 43.2, "film_principal_strains": [-0.0188, -0.0188], "angle_as_laid_between_film_shortest_in_plane_bond_and_face_shortest_repeat_degrees": 0.0, "k_mesh": [5, 3, 1], "crystals": ["CoAl is indexed in Pm-3m, with a = 2.818 Å, as DFT relaxed it. It started from the Materials Project's entry mp-284, which PET-MAD relaxed first."], "structure_relaxed_by_PET_MAD": {"cell_angstrom": [[3.193, 4.515, 0.0], [-6.385, 4.515, 0.0], [0.0, 0.0, 27.257]], "elements": ["N", "N", "N", "Hf", "Hf", "Hf", "N", "N", "N", "Hf", "Hf", "Hf", "N", "N", "N", "Hf", "Hf", "Hf", "N", "N", "N", "Hf", "Hf", "Hf", "N", "N", "N", "Hf", "Hf", "Hf", "N", "N", "N", "Hf", "Hf", "Hf", "Al", "Al", "Al", "Al", "Co", "Co", "Co", "Co", "Al", "Al", "Al", "Al", "Co", "Co", "Co", "Co", "Al", "Al", "Al", "Al", "Co", "Co", "Co", "Co", "Al", "Al", "Al", "Al", "Co", "Co", "Co", "Co"], "positions_angstrom": [[-3.194, 6.777, 5.567], [-0.002, 2.262, 5.567], [-3.194, 2.262, 5.567], [-3.194, 4.519, 5.5], [-0.002, 0.004, 5.5], [-0.002, 4.519, 5.5], [-1.598, 4.52, 7.036], [-4.79, 4.52, 7.036], [1.595, 4.52, 7.036], [-1.598, 6.777, 6.962], [1.594, 2.262, 6.962], [-1.598, 2.262, 6.962], [-3.193, 6.772, 8.647], [-0.0, 2.258, 8.647], [-3.193, 2.258, 8.647], [-3.193, 4.515, 8.647], [0.0, 0.0, 8.647], [-0.0, 4.515, 8.647], [-1.597, 4.517, 10.236], [-4.801, 4.519, 10.257], [1.609, 4.516, 10.256], [-1.605, 6.779, 10.254], [1.594, 2.259, 10.269], [-1.594, 2.256, 10.254], [-3.187, 6.781, 11.898], [-0.01, 2.247, 11.897], [-3.194, 2.258, 11.872], [-3.186, 4.526, 11.889], [-0.004, -0.0, 11.917], [-0.015, 4.506, 11.886], [-1.596, 4.515, 13.275], [-4.754, 4.547, 13.387], [1.556, 4.486, 13.385], [-1.598, 6.837, 13.469], [1.591, 2.26, 13.445], [-1.598, 2.194, 13.469], [0.004, 6.776, 15.803], [-3.185, 9.034, 15.641], [-1.591, 4.519, 15.326], [-4.782, 6.776, 16.038], [-2.453, 6.735, 15.785], [0.899, 4.537, 15.453], [-0.887, 9.013, 15.448], [2.466, 6.818, 15.782], [-1.578, 7.916, 17.704], [1.589, 5.639, 17.704], [-3.189, 5.607, 17.746], [0.007, 3.433, 17.744], [-0.808, 5.637, 17.736], [-3.962, 7.927, 17.838], [0.819, 7.917, 17.735], [-2.412, 10.144, 17.838], [0.006, 6.777, 19.764], [-3.187, 9.034, 19.764], [-1.591, 4.519, 19.764], [-4.783, 6.777, 19.764], [-2.389, 6.777, 19.764], [0.804, 4.519, 19.764], [-0.792, 9.034, 19.764], [2.4, 6.777, 19.764], [-1.591, 7.905, 21.757], [1.602, 5.648, 21.757], [-3.187, 5.648, 21.757], [0.006, 3.39, 21.757], [-0.792, 5.648, 21.757], [-3.985, 7.905, 21.757], [0.804, 7.905, 21.757], [-2.389, 10.163, 21.757]]}, "structure_relaxed_by_DFT": {"cell_angstrom": [[3.193, 4.515, 0.0], [-6.385, 4.515, 0.0], [0.0, 0.0, 27.257]], "elements": ["N", "N", "N", "Hf", "Hf", "Hf", "N", "N", "N", "Hf", "Hf", "Hf", "N", "N", "N", "Hf", "Hf", "Hf", "N", "N", "N", "Hf", "Hf", "Hf", "N", "N", "N", "Hf", "Hf", "Hf", "N", "N", "N", "Hf", "Hf", "Hf", "Al", "Al", "Al", "Al", "Co", "Co", "Co", "Co", "Al", "Al", "Al", "Al", "Co", "Co", "Co", "Co", "Al", "Al", "Al", "Al", "Co", "Co", "Co", "Co", "Al", "Al", "Al", "Al", "Co", "Co", "Co", "Co"], "positions_angstrom": [[-3.194, 6.777, 5.567], [-0.002, 2.262, 5.567], [-3.194, 2.262, 5.567], [-3.194, 4.519, 5.5], [-0.002, 0.004, 5.5], [-0.002, 4.519, 5.5], [-1.598, 4.52, 7.036], [-4.79, 4.52, 7.036], [1.595, 4.52, 7.036], [-1.598, 6.777, 6.962], [1.594, 2.262, 6.962], [-1.598, 2.262, 6.962], [-3.193, 6.772, 8.647], [0.0, 2.258, 8.647], [-3.193, 2.258, 8.647], [-3.193, 4.515, 8.647], [0.0, 0.0, 8.647], [0.0, 4.515, 8.647], [-1.597, 4.514, 10.26], [-4.793, 4.513, 10.256], [1.6, 4.515, 10.256], [-1.609, 6.773, 10.27], [1.596, 2.257, 10.287], [-1.583, 2.255, 10.27], [-3.164, 6.776, 11.88], [-0.028, 2.255, 11.88], [-3.192, 2.258, 11.846], [-3.18, 4.524, 11.902], [-0.0, 0.0, 11.918], [-0.012, 4.507, 11.901], [-1.595, 4.516, 13.278], [-4.757, 4.546, 13.354], [1.564, 4.486, 13.352], [-1.604, 6.857, 13.486], [1.597, 2.257, 13.425], [-1.586, 2.174, 13.485], [0.0, 6.774, 15.813], [-3.193, 9.033, 15.652], [-1.597, 4.517, 15.31], [-4.788, 6.775, 16.032], [-2.468, 6.731, 15.791], [0.876, 4.538, 15.541], [-0.878, 9.012, 15.542], [2.468, 6.819, 15.792], [-1.586, 7.905, 17.714], [1.589, 5.643, 17.714], [-3.195, 5.607, 17.75], [0.005, 3.427, 17.751], [-0.813, 5.63, 17.735], [-3.97, 7.926, 17.832], [0.816, 7.919, 17.735], [-2.412, 10.138, 17.831], [0.002, 6.774, 19.771], [-3.19, 9.032, 19.771], [-1.594, 4.517, 19.771], [-4.787, 6.774, 19.771], [-2.392, 6.774, 19.771], [0.8, 4.517, 19.771], [-0.796, 9.032, 19.771], [2.397, 6.774, 19.771], [-1.594, 7.903, 21.763], [1.598, 5.646, 21.763], [-3.19, 5.646, 21.763], [0.002, 3.388, 21.763], [-0.796, 5.646, 21.763], [-3.989, 7.903, 21.763], [0.8, 7.903, 21.763], [-2.392, 10.161, 21.763]]}, "run_times": ["search of a film's placings with PET-MAD (68 atoms): 40 s on 16 vCPUs (AMD EPYC).", "r²SCAN+rVV10 relaxation of a slab, 5 runs (32 to 68 atoms): 30 to 145 s each on 16 vCPUs (AMD EPYC, Intel Xeon)."]}